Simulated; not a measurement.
{"formula": "SrCuTaS4", "space_group": "P2_1/m", "property": "phonon spectrum", "method": {"name": "harmonic phonons by finite displacements in r²SCAN+rVV10", "program": "Our DFT code for the forces and phonopy 4.13 for the interpolation, with our own scripts for the force constants and sums", "known_error": "In our tests of r²SCAN, 11 of 136 crystals with a measured structure had an imaginary mode, and in 7 crystals whose lowest mode was at 20i to 73i cm⁻¹, VASP's lay within 9 cm⁻¹ of it."}, "notes": ["The force constants are from frozen waves at 8 distinct wavevectors, on a superlattice that is at least 11 Å across.", "The LO–TO splitting is from Born charges and ε∞ found by perturbation theory in our DFT code with r²SCAN.", "The optical frequencies at Γ are without the shift of the longitudinal modes.", "The zone's boundary is listed only where a wave doubles the cell.", "The dispersion's lines are in the reciprocal axes of the conventional cell, and run from Γ up to the wave that doubles the primitive cell. A point with * is interpolated, which is least sure for the lowest branches, and can make a real mode imaginary. At ζ = 0 the longitudinal modes have their shift for that direction.", "A negative frequency is an imaginary one.", "Wavevectors q are in the reciprocal axes of the conventional cell.", "The values leave out spin–orbit coupling.", "The remaining notes are on the crystal's structure and ground state.", "r²SCAN+rVV10 puts Cu's and Ag's filled d levels too high, so such a compound's gap is typically 0.6 to 1.1 eV too narrow, and can close."], "caution": "Some of these results are doubtful; see the notes after them.", "values": {"has_imaginary_modes": true, "most_imaginary_frequency_cm-1": -40, "most_imaginary_at": "q = (1/2, 0, 1/2)", "highest_frequency_cm-1": 471, "optical_frequencies_at_gamma_cm-1": [-36, 30, 47, 52, 60, 80, 84, 87, 94, 98, 103, 104, 110, 121, 126, 128, 133, 135, 140, 157, 164, 172, 172, 222, 222, 240, 242, 248, 250, 290, 290, 411, 413, 415, 422, 433, 433, 450, 451], "highest_longitudinal_frequency_at_gamma_cm-1": 471, "frequencies_at_zone_boundary_cm-1": {"q = (1/2, 0, 1/2)": [-40, -23, 35, 45, 50, 54, 74, 74, 74, 77, 90, 102, 104, 113, 114, 121, 130, 132, 134, 135, 136, 141, 146, 147, 161, 165, 225, 227, 242, 243, 248, 250, 289, 293, 412, 414, 416, 432, 435, 436, 451, 451], "q = (0, 0, 1/2)": [-40, -4, 26, 34, 37, 50, 68, 74, 83, 88, 92, 96, 97, 100, 106, 107, 113, 124, 135, 135, 137, 147, 156, 161, 171, 173, 222, 223, 241, 241, 248, 250, 290, 290, 410, 413, 414, 420, 438, 447, 450, 462], "q = (1/2, 0, 0)": [-32, -30, 38, 47, 67, 68, 71, 72, 75, 78, 102, 108, 110, 113, 113, 114, 122, 124, 126, 128, 136, 143, 144, 152, 160, 164, 224, 229, 243, 243, 248, 250, 290, 292, 411, 416, 417, 429, 434, 436, 452, 456], "q = (0, 1/2, 1/2)": [-23, -23, 36, 36, 66, 66, 73, 73, 82, 82, 86, 86, 100, 100, 107, 107, 119, 119, 134, 134, 140, 140, 160, 160, 171, 171, 222, 222, 242, 242, 252, 252, 289, 289, 409, 409, 417, 417, 444, 444, 453, 453], "q = (1/2, 1/2, 1/2)": [19, 19, 53, 53, 62, 62, 66, 66, 79, 79, 85, 85, 105, 105, 123, 123, 129, 129, 133, 133, 138, 138, 146, 146, 163, 163, 226, 226, 246, 246, 249, 249, 290, 290, 415, 415, 426, 426, 433, 433, 451, 451], "q = (0, 1/2, 0)": [22, 22, 23, 23, 33, 33, 75, 75, 83, 83, 90, 90, 98, 98, 106, 106, 124, 124, 130, 130, 139, 139, 159, 159, 172, 172, 221, 221, 247, 247, 249, 249, 289, 289, 412, 412, 428, 428, 434, 434, 450, 450], "q = (1/2, 1/2, 0)": [30, 30, 54, 54, 64, 64, 72, 72, 87, 87, 89, 89, 108, 108, 115, 115, 122, 122, 133, 133, 135, 135, 148, 148, 162, 162, 227, 227, 245, 245, 249, 249, 290, 290, 416, 416, 425, 425, 432, 432, 454, 454]}, "dispersion_cm-1": {"(ζ, 0, 0)": {"ζ = 0": [-36, 0, 0, 0, 30, 47, 52, 60, 80, 84, 87, 97, 98, 104, 110, 110, 121, 126, 128, 133, 135, 143, 157, 165, 172, 172, 222, 223, 240, 242, 250, 255, 290, 293, 411, 413, 415, 425, 433, 441, 450, 468], "ζ = 1/4*": [-35, -13, 35, 38, 46, 61, 68, 74, 77, 79, 90, 95, 97, 107, 112, 114, 116, 124, 128, 132, 140, 141, 154, 159, 166, 168, 222, 227, 241, 242, 249, 252, 290, 292, 412, 415, 416, 426, 432, 440, 452, 462], "ζ = 1/2": [-32, -30, 38, 47, 67, 68, 71, 72, 75, 78, 102, 108, 110, 113, 113, 114, 122, 124, 126, 128, 136, 143, 144, 152, 160, 164, 224, 229, 243, 243, 248, 250, 290, 292, 411, 416, 417, 429, 434, 436, 452, 456]}, "(0, ζ, 0)": {"ζ = 0": [-9, 0, 0, 0, 30, 47, 52, 60, 84, 84, 94, 97, 98, 103, 104, 110, 121, 128, 128, 133, 135, 140, 157, 165, 172, 172, 222, 222, 242, 248, 249, 250, 290, 291, 411, 415, 422, 433, 433, 433, 450, 451], "ζ = 1/4*": [11, 12, 14, 20, 32, 46, 58, 66, 84, 85, 93, 95, 98, 102, 105, 108, 119, 128, 129, 133, 135, 140, 157, 162, 172, 172, 221, 222, 244, 249, 249, 250, 289, 290, 411, 413, 424, 431, 433, 434, 450, 451], "ζ = 1/2": [22, 22, 23, 23, 33, 33, 75, 75, 83, 83, 90, 90, 98, 98, 106, 106, 124, 124, 130, 130, 139, 139, 159, 159, 172, 172, 221, 221, 247, 247, 249, 249, 289, 289, 412, 412, 428, 428, 434, 434, 450, 450]}, "(0, 0, ζ)": {"ζ = 0": [-36, 0, 0, 0, 30, 47, 52, 60, 80, 84, 87, 95, 98, 104, 107, 110, 121, 126, 133, 135, 139, 152, 157, 165, 172, 176, 222, 223, 240, 242, 248, 250, 290, 291, 411, 413, 415, 425, 433, 445, 450, 462], "ζ = 1/4*": [-38, 13, 21, 23, 42, 42, 56, 66, 83, 86, 89, 96, 98, 102, 107, 109, 116, 125, 134, 137, 140, 145, 160, 161, 172, 174, 222, 223, 240, 241, 248, 250, 290, 291, 411, 413, 415, 422, 436, 446, 450, 462], "ζ = 1/2": [-40, -4, 26, 34, 37, 50, 68, 74, 83, 88, 92, 96, 97, 100, 106, 107, 113, 124, 135, 135, 137, 147, 156, 161, 171, 173, 222, 223, 241, 241, 248, 250, 290, 290, 410, 413, 414, 420, 438, 447, 450, 462]}}, "density_of_states": {"bin_width_cm-1": 25, "percent_of_modes": [2, 5, 8, 12, 11, 12, 9, 0, 3, 9, 2, 5, 0, 0, 0, 0, 8, 6, 5], "percent_imaginary": 2.7}, "mean_frequency_cm-1": null, "zero_point_energy_meV_per_atom": null, "vibrational_entropy_J_per_K_mol_atoms": null, "isochoric_heat_capacity_J_per_K_mol_atoms": null}, "structure": {"cell": {"a": 5.682, "b": 7.841, "c": 7.777, "beta": 100.26}, "sites": [["Sr", "2e", 0.1874, 0.25, 0.1058], ["Cu", "2e", 0.3026, 0.25, 0.6957], ["Ta", "2e", 0.7929, 0.25, 0.6958], ["S", "2e", 0.495, 0.25, 0.4595], ["S", "2e", 0.6158, 0.25, 0.937], ["S", "4f", 0.0515, 0.024, 0.7311]], "relaxed_in": "r²SCAN+rVV10", "starting_structure": "a calculated one from the Alexandria database"}, "ground_state": {"method": "r²SCAN+rVV10", "program": "our DFT code", "energy_above_hull_meV_per_atom": 105, "magnetic_order": "none"}, "notes_on_the_results": {"notes": ["There are imaginary modes at 5 of the 8 wavevectors that were calculated. The lowest calculated mode is 40i cm⁻¹ at q = (1/2, 0, 1/2). It has 61% of its kinetic energy on S and 25% on Sr, and moves the atoms mostly along b. S moves furthest. So the crystal would distort at 0 K, unless zero-point motion prevents it. Heat can make such a structure stable, which harmonic phonons can't show.", "The sums over the modes don't count as values, since they need every mode to be real. With every imaginary mode, which is 2.7% of all, taken as a real one of the same size, the sums over the zone give a mean frequency of 191 cm⁻¹, a zero-point energy of 35.6 meV per atom, and at 298 K an entropy of 35.5 and a heat capacity of 22.7 J/(K·mol of atoms). The lowest gap in the spectrum runs from 176 to 221 cm⁻¹."]}, "run_times": {"this_property": ["Our DFT code, r²SCAN+rVV10 single point, 110 runs: from 9 s (14 atoms, 96 k-points) to 58 s (28 atoms, 48 k-points) on 16 vCPUs, summing to 50 min.", "Our DFT code, r²SCAN DFPT permittivity and Born charges with their ground state (14 atoms, 40 k-points, further k-points of its own for the field's response): 15 s on 16 vCPUs (AMD EPYC).", "phonopy, phonon spectrum and thermal properties from given force constants (14 atoms): 4 s on 4 vCPUs (AMD EPYC).", "phonopy, phonon density of states from given force constants (14 atoms): 2 s on 4 vCPUs (AMD EPYC).", "phonopy, phonon dispersion from given force constants (14 atoms): 2 s on 4 vCPUs (AMD EPYC).", "Together these used 13 vCPU-hours."]}}